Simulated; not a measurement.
{"formula": "ThSe2", "space_group": "Pnma", "property": "band gap", "method": {"name": "HSE06, without phonons or spin–orbit coupling, but for the values that name the coupling", "program": "dft", "known_error": "In our tests on 150 semiconductors to which it gave 1 to 4 eV, HSE06 missed the measured gap by 0.3 eV on average, and was up to about 1 eV too narrow in ionic ones."}, "notes": ["The change that spin–orbit coupling makes to the gap is from HSE06 made self-consistent with it.", "In our tests on 16 gaps under 4 eV, HSE06 with the coupling was 0.2 eV narrower than measured on average, and it can be 1 eV narrower in an ionic crystal."], "values": {"band_gap_eV": 1.23, "gap_type": "direct", "valence_top_at": "Γ", "conduction_bottom_at": "Γ", "least_direct_gap_eV": 1.23, "band_gap_with_spin_orbit_eV": 1.03, "least_direct_gap_with_spin_orbit_eV": 1.03}, "structure": {"cell": {"a": 7.599, "b": 4.428, "c": 9.077}, "sites": [["Th", "4c", 0.2518, 0.25, 0.1213], ["Se", "4c", 0.0289, 0.25, 0.8357], ["Se", "4c", 0.1405, 0.25, 0.4298]], "relaxed_in": "r²SCAN+rVV10", "starting_structure": "a measured one from the Crystallography Open Database"}, "ground_state": {"method": "r²SCAN+rVV10", "program": "dft", "energy_above_hull_meV_per_atom": 0, "band_gap_eV": 0.92, "band_gap_with_spin_orbit_eV": 0.76, "magnetic_order": "none"}, "run_times": {"this_property": ["HSE06 single point with band energies (12 atoms, 54 k-points, bands at 1 k-point): 65 s on 16 vCPUs (Intel Xeon).", "HSE06 single point (12 atoms, 18 k-points): 15 s on 16 vCPUs (AMD EPYC).", "HSE06+SOC single point (12 atoms, 18 k-points): 2.1 min on 16 vCPUs (AMD EPYC).", "Together these used 54 vCPU-minutes."]}}